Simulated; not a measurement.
{"formula": "Ca5Bi3F", "space_group": "I4/mcm", "property": "point defect", "of": {"defect": "F on Bi's site", "site": ["Bi", "8h", 0.3429, 0.8429, 0]}, "method": {"name": "DD-RSH-CAM supercell at one k-point, with the atoms held where r²SCAN+rVV10 left them after a search in PBEsol, and corrected for its size", "program": "VASP 6.6.1, with our DFT code for the band gap and the permittivities, our DFT code for the step to the valence-band top, and pydefect 0.10.1 for the correction", "known_error": "This sort of defect wasn't checked systematically, but donors' levels deeper than 0.1 eV were 0.4 eV from measured ones on average, and anion vacancies' 0.2 eV. Any check of this hybrid's levels against measurement, here or in the notes, used r²SCAN's step from the supercell's highest filled level to the valence-band top. None was repeated with the hybrid's own step, which is used here. That step is calculated in our DFT code, and is taken to be the same in VASP."}, "notes": ["Charges from +2 to 0 were calculated, in a supercell of 72 atoms whose images lie 12.2 Å apart. There, at one mean-value k-point, away from Γ, VASP relaxed 13 defect structures with PBEsol, and then, with r²SCAN+rVV10, the best at each charge that the defect held. A relaxation stops, often at its first step in the second functional, once it is predicted to gain under 4 meV more in the first or 8 meV in the second, and that gain is counted. One that runs out of steps may have up to 50 meV left. The size correction (after Kumagai and Oba) uses a static permittivity of 18 to 25 by axis, from our DFT code's perturbation theory with r²SCAN. That functional gives this crystal a direct gap of only 0.48 eV, so the permittivity is a rough one, from a coarse k-mesh that avoids the points of high symmetry. Of two sites it is on the one that is lowest at a charge of +2, by 1.14 eV in PBEsol. Its other charges were started only there, and on another site its levels may differ.", "In our tests on seven alkali halides, DD-RSH-CAM's gap was within 0.45 eV of the measured one in five, and 0.8 and 1.3 eV too wide in the two fluorides. So this gap may be too wide, and levels may lie nearer one edge or both than is given.", "The remaining notes are on the crystal's structure and ground state.", "Without spin–orbit coupling, the gap in r²SCAN+rVV10 of a compound of Pb, Bi or Po can be far wider than the real one, as it is in PbTe and Bi₂Te₃.", "With spin–orbit coupling a gap in r²SCAN+rVV10 is usually too narrow, so it needn't be nearer the real one than the gap without."], "caution": "Some of these results are doubtful; see the notes after them.", "values": {"host_band_gap_eV": 0.42, "stable_charges": [2, 0], "further_charges_may_be_stable": true, "transition_levels": [{"charges": "+2/0", "above_valence_band_eV": 0.26, "below_conduction_band_eV": 0.15}]}, "structure": {"cell": {"a": 8.601, "c": 13.937}, "sites": [["Ca", "4c", 0, 0, 0], ["Ca", "16l", 0.1466, 0.6466, 0.1421], ["Bi", "4a", 0, 0, 0.25], ["Bi", "8h", 0.3429, 0.8429, 0], ["F", "4b", 0, 0.5, 0.25]], "relaxed_in": "r²SCAN+rVV10", "starting_structure": "a guess, made by putting other elements into another crystal's structure, and relaxing or resizing it with learned potentials"}, "ground_state": {"method": "r²SCAN+rVV10", "program": "our DFT code", "energy_above_hull_meV_per_atom": 0, "magnetic_order": "none"}, "notes_on_the_results": {"notes": ["Those differ slightly, which adds to the error of any difference between the runs, and can by itself fail a check.", "VASP then ran DD-RSH-CAM on three of the defect's structures and on the perfect cell, with the atoms held. Those are the states that were stable in r²SCAN or might become so, and the hybrid hasn't tested any other charge. The valence-band top is the perfect cell's highest level, moved by DD-RSH-CAM's own step from its k-point to the true top, and the gap of 0.4 eV is DD-RSH-CAM's by our DFT code. Spin–orbit coupling is left out, and may narrow that gap by up to about 1 eV. The step from the perfect cell's highest filled level to the valence-band top is 0.39 eV, by two DD-RSH-CAM runs in our DFT code on r²SCAN+rVV10's structures: the perfect supercell at its one k-point, and the crystal's own cell on a k-mesh. Having only one k-point shifts that level, usually downwards through the exact exchange, and counting the step from it cancels that error. DD-RSH-CAM's share of exact exchange falls from 100% at short range to 9% at long range, which is the inverse of the crystal's electronic permittivity, and is half way between at 0.4 Å.", "As the Fermi level rises through the gap, the defect's charge goes from +2 to 0. (+2/0) lies 0.26 eV above the valence-band top and 0.15 eV below the conduction-band bottom. It takes more than one electron at once (negative U), and there the charge +1 lies 0.13 eV higher by a hydrogen-like estimate. No negative state was found to be stable in the gap.", "Counting from the valence-band top, the study from r²SCAN+rVV10's energies, in HSE06's gap of 0.4 eV, has (+2/0) at 0.23 eV. That puts (+2/0) 0.19 eV below HSE06's conduction-band bottom. That study's figures are by VASP.", "At a charge of +2, it has 3 Ca at 2.29 to 2.33 Å, where Bi had 8 Ca at 3.10 to 3.28 Å (of which 5 Ca are now 3.79 to 4.60 Å away), and lies 1.3 Å off the site. At a charge of 0, it has 4 Ca at 2.26 to 2.41 Å and 1 F at 2.41 Å, where Bi had 8 Ca at 3.10 to 3.28 Å (of which 5 Ca are now 4.16 to 5.17 Å away), and lies 2.5 Å off the site.", "No run was made at a negative charge, since the search stops where PBEsol shows no level of the defect's own for more electrons, so such a state isn't ruled out. That near the valence-band top, and at so high a charge, (+2/0) may not lie in the gap at all, given the error of the correction for the cell's size.", "At a charge of 0 it has moved so far that it is really an interstitial beside a vacancy. Only the nearest neighbours are listed, so longer bonds may be left out."]}, "run_times": {"this_property": ["Our DFT code, r²SCAN DFPT permittivity and Born charges with their ground state (18 atoms, 75 k-points, further k-points of its own for the field's response): 96 s on 16 vCPUs (AMD EPYC).", "Our DFT code, RPA@r²SCAN dielectric matrix at one q-point with its ground state (18 atoms, 1 k-point, 2,151 empty bands, 100 eV screening cutoff): 68 s on 16 vCPUs (AMD EPYC).", "Our DFT code, DD-RSH-CAM single point (18 atoms, 32 k-points): 3.2 min on 16 vCPUs (AMD EPYC).", "Our DFT code, DD-RSH-CAM's screened stand-in single point with band energies (18 atoms, 32 k-points, bands at 1 k-point): 2.9 min on 16 vCPUs (AMD EPYC).", "Our DFT code, r²SCAN single point, 2 runs (18 atoms): 12 s (16 k-points) and 19 s (75 k-points) on 4 vCPUs (AMD EPYC).", "Our DFT code, r²SCAN single point with band energies (18 atoms, 75 k-points, bands at 49 k-points): 19 s on 16 vCPUs (AMD EPYC).", "Our DFT code, r²SCAN single point with band energies (18 atoms, 75 k-points, bands at 3 k-points): 18 s on 4 vCPUs (AMD EPYC).", "Our DFT code, HSE06 single point with band energies (18 atoms, 32 k-points, bands at 1 k-point): 2.6 min on 16 vCPUs (AMD EPYC).", "Our DFT code, r²SCAN single point with band energies (18 atoms, 75 k-points, bands at 4 k-points): 16 s on 4 vCPUs (AMD EPYC).", "Our DFT code, r²SCAN DFPT permittivity and Born charges with their ground state (18 atoms, 16 k-points): 2.9 min on 16 vCPUs (AMD EPYC).", "Our DFT code, r²SCAN DFPT Γ-point phonons with their ground state (18 atoms, 16 k-points): 18 min on 16 vCPUs (AMD EPYC).", "pydefect, finite-size charge corrections, 12 runs: 2 to 3 s each on 4 vCPUs, summing to 30 s.", "Our DFT code, DD-RSH-CAM single point of the perfect supercell for the step to the valence-band top (72 atoms, 1 k-point): 34 s on 16 vCPUs (Intel Xeon).", "Our DFT code, DD-RSH-CAM single point with band edges for the step to the valence-band top (18 atoms, 64 k-points): 53 s on 16 vCPUs (Intel Xeon).", "Its runs, timed or not, include those on the perfect crystal, and the semilocal search for the defect's structures."]}}